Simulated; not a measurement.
{"material": "amorphous SiO₂/largely crystalline HfO₂ with an oxide layer of 50% Be and 50% Zr", "family": "dipole layers between amorphous silica and largely crystalline hafnia", "design": {"dopant": "Zr", "codopant": "Be", "share": 50}, "added_cations_1e14_per_cm2": {"Be": 3.63, "Zr": 3.63}, "method": "Learned potentials made this structure. NEP89 quenched the two films, and PET-MAD relaxed them, and then, with every mass set to 25 u, melted the middle of the stack at 5000 K, held it at 3200 K for 4.5 ps, cooled it to 1400 K in 9 ps and then to 100 K, and relaxed it. r²SCAN at 500 eV (PAW, Γ point, dipole correction) then relaxed it for up to 12 steps, towards 0.12 eV/Å. Atoms tagged 0 stayed where the potentials put them, and those tagged 2 moved as one body. The undoped stacks' and crystalline oxides' values were calculated beforehand in the DFT code, with the same PAW files. A threshold shift is the vacuum step of a blank, which is the same stack with a layer of HfO₂, less this stack's.", "check_against_measurements": "This method missed its check: for six elements, differences between mean shifts were 0.32 V off, where 0.25 was allowed and predicting no change gives 0.44. That supports a large change's direction, and not its size. The other quantities are unchecked. No measured shift was compared for Be. No measured shift was compared for Zr.", "limits": "There is no silicon channel, gate metal or fixed charge, and the layer was put at the interface by hand. The potentials have no explicit long-range electrostatics. PET-MAD's energies favour large dipoles more than r²SCAN's do, so it probably exaggerates differences between layers. The slab's free faces can set its gap. The melt's height is fixed by an assumed volume for each oxide, which the added thickness mostly repeats.", "note": "This is one small glass. Its step scatters from glass to glass by 0.6 to 1.2 V, depending on the layer, so only the mean of many is a prediction. A state's shares are as the DFT code divides it among the atoms, and another division would give other shares.", "zero_of_the_shifts": "The blank only adds HfO₂ to HfO₂, which should shift nothing, yet its vacuum step lies 0.26 ± 0.05 V from that of the stack with no layer, for an unknown cause. So the zero of these shifts is unsure by about that much, and those from the blank were mostly more negative than the measured ones.", "threshold_shift_of_all_cells_V": {"mean": 0.034, "standard_error": 0.067, "cells": 128, "mean_from_the_stack_with_no_layer": 0.299}, "r2SCAN": {"vacuum_step_hafnia_less_silica_eV": -1.517, "slab_gap_eV": 4.176, "highest_filled_state_shares": {"Si": 0.0, "O": 0.95, "Hf": 0.05, "Be": 0.0, "Zr": 0.0}, "lowest_empty_state_shares": {"Si": 0.01, "O": 0.31, "Hf": 0.14, "Be": 0.0, "Zr": 0.54}, "threshold_shift_V": 0.098, "largest_force_left_eV_per_angstrom": 0.072, "dopants": {"Be": {"effective_coordination_number": 3.39, "oxygen_bond_angstrom": 1.598, "share_of_its_oxygens_on_Si": 0.46, "share_of_its_oxygens_on_Hf": 0.62}, "Zr": {"effective_coordination_number": 5.15, "oxygen_bond_angstrom": 2.077, "share_of_its_oxygens_on_Si": 0.44, "share_of_its_oxygens_on_Hf": 0.61}}, "Si_O_Si_bridges": 39, "oxygens_on_one_Si": 18, "O_O_bonds": 0}, "structure_from_the_learned_potentials": {"cell_angstrom": [10.5, 10.5, 28.0], "elements": "Si O O Si Si Si Si O O Si Si O Si O O O O O O Si O O Si O O O O Si O Si O Si O O O O O O Si O O O Si O Si O Si Si O Si O Si Si O O Si O O O O O O O Si O Si O O O O O O O O O Hf Hf Hf O O O Hf O Hf O Hf O Hf Hf Hf O O O Hf O O Hf Hf O O Hf Hf O O O Hf O O Hf O O Hf O O O O O Hf Hf O O Hf O O Hf O O Hf Hf O O O O O O O O O O O Hf O O O O Be O Zr Be O O Zr Be O O Zr Zr O O Be O O O O", "tags": "00011000001101010111011001100101111101110100111110001101111001001010101012121222221222212211211211212121112211121121212211221222211121121121112211111111111111111111", "positions_angstrom": [[0.76, 0.581, 5.718], [4.452, 4.374, 7.884], [8.65, 3.185, 6.607], [4.557, 3.18, 15.506], [9.741, 3.355, 10.026], [4.683, 7.5, 6.418], [5.706, 1.906, 5.811], [0.191, 9.733, 6.425], [2.17, 0.05, 5.066], [8.631, 1.666, 6.018], [6.492, 6.904, 10.394], [4.876, 7.033, 10.166], [9.533, 9.768, 7.567], [5.643, 1.957, 15.196], [4.379, 6.017, 5.805], [1.046, 7.492, 14.116], [1.183, 1.844, 6.643], [10.342, 1.976, 9.451], [0.272, 4.04, 11.067], [7.288, 1.973, 11.35], [5.341, 3.475, 5.546], [5.462, 10.015, 9.283], [0.016, 4.636, 12.532], [3.704, 10.429, 7.321], [3.813, 7.754, 7.773], [5.809, 9.907, 12.176], [3.47, 1.752, 12.052], [9.352, 4.511, 7.211], [2.787, 3.875, 5.907], [1.813, 6.041, 14.347], [4.206, 8.718, 5.427], [0.892, 5.535, 17.322], [10.01, 9.92, 9.111], [9.839, 3.445, 13.423], [7.569, 1.595, 12.928], [5.812, 2.563, 11.198], [7.197, 1.58, 5.268], [7.111, 8.416, 10.599], [3.232, 4.334, 8.993], [6.817, 5.914, 11.604], [8.646, 0.603, 7.261], [3.705, 3.886, 10.462], [1.56, 3.396, 6.855], [2.054, 3.38, 8.4], [3.546, 7.208, 9.264], [4.269, 4.329, 14.477], [1.849, 9.177, 11.014], [4.236, 2.406, 10.842], [2.557, 8.245, 9.965], [7.62, 7.162, 7.566], [9.89, 1.242, 5.025], [4.726, 0.668, 8.351], [6.395, 9.86, 10.632], [0.391, 1.844, 15.125], [8.622, 8.436, 7.563], [0.04, 0.548, 10.153], [7.156, 6.528, 8.974], [4.015, 1.58, 9.46], [3.293, 2.387, 16.146], [9.582, 4.357, 8.807], [0.354, 4.46, 6.576], [0.455, 8.558, 11.566], [4.675, 0.869, 5.091], [4.265, 4.461, 6.26], [9.972, 0.688, 11.676], [3.661, 10.243, 5.696], [2.696, 5.843, 9.16], [8.454, 5.859, 6.982], [1.494, 5.476, 15.79], [5.608, 1.663, 7.428], [8.349, 3.07, 10.821], [6.298, 7.531, 6.679], [7.858, 3.718, 17.225], [6.599, 1.75, 22.973], [5.972, 6.467, 14.427], [5.161, 1.749, 21.447], [1.942, 1.003, 15.903], [10.416, 5.244, 21.443], [6.273, 10.498, 21.16], [9.044, 5.243, 22.911], [3.747, 7.004, 20.968], [10.411, 1.748, 21.444], [7.252, 9.55, 15.802], [5.158, 8.75, 21.453], [3.745, 0.002, 20.965], [7.746, 10.497, 22.545], [9.005, 3.488, 20.96], [6.341, 5.274, 17.745], [7.749, 6.996, 22.545], [7.75, 3.493, 22.543], [9.714, 10.121, 17.011], [7.439, 0.602, 10.492], [3.788, 8.754, 22.925], [9.144, 3.709, 18.843], [5.249, 3.705, 16.938], [8.999, 6.998, 20.96], [3.652, 10.318, 18.874], [8.908, 0.062, 18.86], [1.347, 8.749, 22.972], [7.423, 1.159, 18.242], [2.496, 6.998, 22.549], [5.775, 1.66, 17.428], [6.282, 3.497, 21.152], [9.926, 1.819, 19.255], [2.216, 5.668, 18.226], [3.692, 6.817, 18.863], [1.033, 3.496, 21.152], [6.605, 5.244, 22.973], [0.865, 8.942, 17.609], [4.746, 8.864, 14.797], [7.675, 8.848, 18.803], [2.498, 3.496, 22.546], [2.479, 8.501, 18.702], [1.933, 0.377, 17.9], [1.025, 6.998, 21.159], [4.964, 8.691, 19.262], [1.023, 10.499, 21.158], [8.87, 7.013, 18.836], [2.494, 10.5, 22.549], [9.04, 8.748, 22.915], [4.973, 6.941, 17.27], [6.232, 8.591, 17.419], [3.789, 1.749, 22.921], [3.754, 3.495, 20.964], [7.511, 5.663, 13.51], [6.274, 6.999, 21.161], [1.352, 5.246, 22.972], [10.41, 8.749, 21.445], [5.165, 5.246, 21.448], [3.312, 6.676, 14.212], [10.452, 4.161, 17.219], [10.181, 8.801, 19.309], [8.996, 10.499, 20.958], [5.071, 5.368, 19.307], [4.763, 1.561, 19.144], [6.6, 8.748, 22.975], [8.984, 5.605, 15.017], [1.832, 9.286, 15.883], [1.347, 1.752, 22.974], [7.511, 6.9, 17.275], [2.887, 8.784, 14.279], [10.229, 5.358, 19.344], [3.793, 5.247, 22.917], [9.039, 1.743, 22.918], [7.885, 7.814, 13.329], [3.132, 0.516, 12.733], [1.596, 0.132, 10.373], [6.458, 9.057, 13.938], [4.607, 5.807, 14.392], [9.585, 5.984, 12.515], [7.319, 3.798, 14.33], [9.616, 1.283, 13.547], [8.706, 10.354, 15.701], [2.837, 9.44, 12.301], [4.923, 10.315, 17.242], [9.108, 3.758, 15.505], [9.872, 8.031, 13.103], [2.822, 0.376, 14.224], [8.332, 1.524, 15.245], [7.04, 2.225, 14.402], [1.454, 5.022, 13.174], [0.033, 6.992, 17.398], [9.482, 9.821, 14.218], [7.745, 5.275, 19.202]]}, "structure_after_r2SCAN": {"cell_angstrom": [10.5, 10.5, 28.0], "elements": "Si O O Si Si Si Si O O Si Si O Si O O O O O O Si O O Si O O O O Si O Si O Si O O O O O O Si O O O Si O Si O Si Si O Si O Si Si O O Si O O O O O O O Si O Si O O O O O O O O O Hf Hf Hf O O O Hf O Hf O Hf O Hf Hf Hf O O O Hf O O Hf Hf O O Hf Hf O O O Hf O O Hf O O Hf O O O O O Hf Hf O O Hf O O Hf O O Hf Hf O O O O O O O O O O O Hf O O O O Be O Zr Be O O Zr Be O O Zr Zr O O Be O O O O", "tags": "00011000001101010111011001100101111101110100111110001101111001001010101012121222221222212211211211212121112211121121212211221222211121121121112211111111111111111111", "positions_angstrom": [[0.76, 0.581, 5.718], [4.452, 4.374, 7.884], [8.65, 3.185, 6.607], [4.538, 3.541, 15.465], [9.759, 3.405, 10.054], [4.683, 7.5, 6.418], [5.706, 1.906, 5.811], [0.191, 9.733, 6.425], [2.17, 0.05, 5.066], [8.631, 1.666, 6.018], [6.502, 6.92, 10.375], [4.892, 6.97, 10.146], [9.533, 9.768, 7.567], [5.604, 2.29, 15.236], [4.379, 6.017, 5.805], [0.988, 7.738, 14.142], [1.183, 1.844, 6.643], [10.38, 2.021, 9.524], [0.246, 4.165, 11.093], [7.259, 2.043, 11.344], [5.341, 3.475, 5.546], [5.452, 10.045, 9.32], [-0.004, 4.818, 12.541], [3.704, 10.429, 7.321], [3.813, 7.754, 7.773], [5.734, 9.866, 12.218], [3.464, 1.854, 12.021], [9.352, 4.511, 7.211], [2.787, 3.875, 5.907], [1.767, 6.294, 14.337], [4.206, 8.718, 5.427], [0.822, 5.89, 17.315], [9.997, 9.963, 9.116], [9.783, 3.656, 13.439], [7.522, 1.789, 12.94], [5.801, 2.634, 11.11], [7.197, 1.58, 5.268], [7.08, 8.437, 10.599], [3.212, 4.371, 8.97], [6.871, 5.945, 11.587], [8.646, 0.603, 7.261], [3.688, 3.944, 10.436], [1.56, 3.396, 6.855], [2.054, 3.38, 8.4], [3.559, 7.216, 9.266], [4.39, 4.664, 14.386], [1.898, 9.241, 11.019], [4.222, 2.464, 10.788], [2.689, 8.311, 10.028], [7.62, 7.162, 7.566], [9.89, 1.242, 5.025], [4.726, 0.668, 8.351], [6.354, 9.872, 10.687], [0.316, 2.099, 15.148], [8.622, 8.436, 7.563], [0.043, 0.568, 10.179], [7.184, 6.535, 8.976], [3.997, 1.607, 9.429], [3.202, 2.8, 16.011], [9.582, 4.357, 8.807], [0.354, 4.46, 6.576], [0.5, 8.582, 11.494], [4.675, 0.869, 5.091], [4.265, 4.461, 6.26], [9.984, 0.695, 11.725], [3.661, 10.243, 5.696], [2.663, 5.882, 9.131], [8.454, 5.859, 6.982], [1.487, 5.782, 15.812], [5.608, 1.663, 7.428], [8.357, 3.096, 10.81], [6.298, 7.531, 6.679], [7.765, 3.982, 17.28], [6.491, 2.137, 22.994], [5.93, 6.883, 14.182], [5.053, 2.136, 21.468], [1.919, 1.338, 15.877], [10.308, 5.631, 21.464], [6.165, 10.885, 21.181], [8.936, 5.63, 22.932], [3.639, 7.391, 20.989], [10.303, 2.136, 21.465], [7.193, 9.72, 15.743], [5.05, 9.137, 21.474], [3.637, 0.389, 20.986], [7.638, 10.884, 22.566], [8.897, 3.876, 20.981], [6.24, 5.63, 17.794], [7.641, 7.384, 22.566], [7.642, 3.881, 22.564], [9.597, 10.426, 17.034], [7.412, 0.607, 10.6], [3.68, 9.141, 22.946], [9.077, 4.078, 18.87], [5.157, 4.094, 16.921], [8.891, 7.386, 20.982], [3.572, 10.702, 18.884], [8.818, 0.408, 18.876], [1.239, 9.136, 22.993], [7.311, 1.427, 18.23], [2.388, 7.386, 22.571], [5.701, 2.046, 17.454], [6.174, 3.884, 21.173], [9.816, 2.181, 19.274], [2.124, 6.052, 18.252], [3.598, 7.205, 18.885], [0.925, 3.884, 21.173], [6.497, 5.632, 22.994], [0.775, 9.301, 17.624], [4.63, 9.098, 15.01], [7.582, 9.187, 18.806], [2.39, 3.884, 22.567], [2.397, 8.886, 18.715], [1.871, 0.744, 17.874], [0.917, 7.386, 21.18], [4.867, 9.073, 19.275], [0.915, 10.887, 21.18], [8.781, 7.374, 18.842], [2.386, 10.887, 22.57], [8.932, 9.136, 22.936], [4.889, 7.292, 17.297], [6.133, 8.953, 17.42], [3.681, 2.136, 22.942], [3.646, 3.882, 20.985], [7.582, 5.871, 13.468], [6.166, 7.387, 21.183], [1.244, 5.633, 22.993], [10.302, 9.136, 21.466], [5.057, 5.633, 21.469], [3.258, 6.937, 14.157], [10.376, 4.518, 17.243], [10.092, 9.164, 19.332], [8.888, 10.886, 20.979], [4.969, 5.746, 19.339], [4.677, 1.954, 19.163], [6.492, 9.135, 22.996], [8.961, 5.808, 15.053], [1.72, 9.599, 15.903], [1.239, 2.139, 22.995], [7.412, 7.234, 17.287], [2.813, 9.039, 14.368], [10.139, 5.742, 19.367], [3.685, 5.635, 22.938], [8.931, 2.131, 22.939], [7.95, 8.001, 13.308], [3.084, 0.653, 12.728], [1.61, 0.175, 10.346], [6.311, 8.992, 13.985], [4.586, 6.144, 14.245], [9.578, 6.17, 12.537], [7.286, 4.044, 14.333], [9.565, 1.49, 13.549], [8.622, 10.572, 15.69], [2.8, 9.587, 12.352], [4.839, 10.712, 17.256], [9.038, 3.966, 15.551], [9.874, 8.338, 13.081], [2.756, 0.615, 14.217], [8.273, 1.756, 15.238], [6.997, 2.453, 14.404], [1.426, 5.223, 13.201], [-0.04, 7.343, 17.385], [9.513, 10.058, 14.274], [7.666, 5.631, 19.218]]}, "run_times": ["melt and quench of 2 cells with the learned potential PET-MAD, 64 runs (164 atoms): 2,131 to 5,766 s each on 4 vCPUs (AMD EPYC, Intel Xeon).", "r²SCAN relaxation, 128 runs (164 atoms): 101 to 643 s each on 16 vCPUs (AMD EPYC, Intel Xeon).", "HSE06 single point, 4 runs (164 atoms): 531 to 794 s each on 16 vCPUs (AMD EPYC, Intel Xeon)."]}